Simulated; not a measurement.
{"formula": "Rb3UCl7", "space_group": "Cm", "property": "orbital make-up of the electronic states", "method": {"name": "r²SCAN+U (U = 1 eV on uranium), with Löwdin's projections of the states", "program": "dft", "known_error": "We haven't tested it with a U on an f shell, and without a U another choice of orbitals often changes a share by 10 to 60% of itself, and typically moves a centre by 0.1 eV, or by 0.3 for an early metal's d and 0.7 for a metal's p."}, "notes": ["The DFT code projects the states on free atoms' orbitals, made orthogonal by Löwdin's method, and our own script averages over energy, so counts and shares are approximate.", "A shell's centre is the mean energy of the middle 80% of its filled states, over all its element's atoms, and its marks are the means around their 10% and 90% points. Its count includes its share of the bonds, so a formally empty shell has one too.", "Energies are from the valence-band top, and states are counted down to −12 eV, or −17 for Rb 4p, U 6d and Cl 3p. A shell may have gaps between its marks, so its centre is a mean and needn't be a level. Weight in a distant band can pull a mark far out, and the centre too.", "The U lowers the filled states of the shell that it acts on and raises the empty ones, so these figures depend on its size.", "In reality the 5f states of U are much changed by spin–orbit coupling and by correlation, which are left out, so their figures are only a rough guide.", "The shares of the highest filled and the lowest empty state are means over any states that are degenerate with them. Those within 0.3 eV can differ, since a flatter band nearby can outweigh that state.", "The rest of the states lies in shells that aren't named, such as most elements' outer s, or in no orbital, as between the atoms. Most metals' empty p shells aren't projected on, so their neighbours' counts and shares take in part of that weight.", "The d shell of U is wide enough to take in part of the neighbours' states, so its weight in the filled states can be too high.", "These states are calculated without spin–orbit coupling, which would split Rb 4p.", "The remaining notes are on the crystal's structure and ground state.", "The ground state's moments on uranium are the spins alone, without the orbital moments that spin–orbit coupling brings. The real moments on uranium, and their order, may be quite different, or they may vanish.", "In our tests on UO₂, CeO₂ and CeF₃, the gap in r²SCAN+U was about 1 to 3 eV too narrow (against the measured gaps in Chen and Kaltsoyannis, J. Phys. Chem. C 126, 11426, 2022; Lukens et al., Chemical Science, 2023; and Itoh et al., Journal of Luminescence, 2009).", "With spin–orbit coupling a gap in r²SCAN+U is usually too narrow, so it needn't be nearer the real one than the gap without.", "r²SCAN+U can choose the wrong magnetic order, or give one to a crystal that really has none."], "caution": "The crystal's structure or ground state is in some doubt; see the notes after the results.", "structure": {"cell": {"a": 11.059, "b": 10.233, "c": 8.399, "beta": 126.76}, "sites": [["Rb", "2a", 0, 0, 0], ["Rb", "4b", -0.0111, 0.2726, 0.4108], ["U", "2a", 0.4456, 0, 0.8599], ["Cl", "2a", 0.1524, 0, 0.4851], ["Cl", "2a", 0.2972, 0, 0.0182], ["Cl", "2a", 0.6275, 0, 0.7518], ["Cl", "4b", 0.135, 0.3343, 0.1662], ["Cl", "4b", 0.3773, 0.246, 0.7041]], "relaxed_in": "r²SCAN+U (U = 1 eV on uranium)", "starting_structure": "a calculated one from the Alexandria database"}, "values": {"filled_shells": {"Rb 4p": {"electrons_per_atom": 6.0, "centre_eV": -9.49, "lower_mark_eV": -9.6, "upper_mark_eV": -9.4}, "U 6d": {"electrons_per_atom": 2.1, "centre_eV": null, "lower_mark_eV": null, "upper_mark_eV": -2.5}, "U 5f": {"electrons_per_atom": 2.7, "centre_eV": -0.73, "lower_mark_eV": -2.2, "upper_mark_eV": 0.0}, "Cl 3p": {"electrons_per_atom": 5.5, "centre_eV": -1.99, "lower_mark_eV": -3.0, "upper_mark_eV": -0.9}}, "shares_within_0.3_eV_of_the_valence_band_top_percent": {"U 5f": 80, "Cl 3p": 18, "the rest": 1}, "shares_within_0.3_eV_of_the_conduction_band_bottom_percent": {"U 5f": 90, "Cl 3p": 8, "U 6d": 1, "the rest": 1}, "shares_of_the_highest_filled_state_percent": {"U 5f": 77, "Cl 3p": 22, "U 6d": 1, "the rest": 1}, "shares_of_the_lowest_empty_state_percent": {"U 5f": 89, "Cl 3p": 9, "the rest": 2}, "other_spins_edge_below_the_valence_band_top_eV": 0.41, "other_spins_edge_above_the_conduction_band_bottom_eV": 1.04, "top_and_bottom_have_opposite_spins": false}, "ground_state": {"method": "r²SCAN+U", "program": "dft", "energy_above_hull_meV_per_atom": 30, "magnetic_order": "ferromagnetic", "kind_of_order_is_decided_in_this_method": false}, "notes_on_the_results": {"notes": ["Part of U 6d lies far down, among the s bands, which pull its lower mark down to −14.3 eV, and can pull its centre too, which comes out at −4.94 eV, so neither is given as a value.", "The highest energy at which Rb 4p holds most of the states is −9.34 eV, and the next band begins 5.70 eV above that.", "The remaining notes are on the crystal's structure and ground state.", "The magnetic order is undecided, since the lowest states are too close to rank with confidence. The spins lie 7.5 Å or more apart and hardly couple, so they would be paramagnetic at all but the lowest temperatures.", "The electrons with a U may settle in several states, and this is the lowest that a search found in this cell."]}, "run_times": {"this_property": ["r²SCAN+U single point with density of states (11 atoms, 4×4×4 k-mesh, 9×9×9 k-mesh for the density of states, spin-polarised): 3.9 min on 16 vCPUs (Intel Xeon)."]}}